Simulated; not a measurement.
{"material": "amorphous SiO₂/largely crystalline HfO₂ with an oxide layer of 50% Lu and 50% Yb", "family": "dipole layers between amorphous silica and largely crystalline hafnia", "design": {"dopant": "Lu", "codopant": "Yb", "share": 50}, "added_cations_1e14_per_cm2": {"Lu": 3.63, "Yb": 3.63}, "method": "Learned potentials made this structure. NEP89 quenched the two films, and PET-MAD relaxed them, and then, with every mass set to 25 u, melted the middle of the stack at 5000 K, held it at 3200 K for 4.5 ps, cooled it to 1400 K in 9 ps and then to 100 K, and relaxed it. r²SCAN in VASP at 420 eV (PAW, Γ point, dipole correction) then relaxed it for up to 12 steps, towards 0.12 eV/Å. Atoms tagged 0 stayed where the potentials put them, and those tagged 2 moved as one body. A threshold shift is the vacuum step of a blank, which is the same stack with a layer of HfO₂, less this stack's. The learned potential is poor for open 4f shells, so it melted Lu in place of Yb, and only the DFT relaxation tells the two apart. There Yb is trivalent, with its 4f electrons held in the core, so their levels are left out of the gap. Our DFT code has no PAW file of Eu, Gd or Yb with 4f in the core, so VASP calculated these cells. The undoped ones are our DFT code's.", "check_against_measurements": "This method missed its check: for six elements, differences between mean shifts were 0.32 V off, where 0.25 was allowed and predicting no change gives 0.44. That supports a large change's direction, and not its size. The other quantities are unchecked. No measured shift was compared for Lu. No measured shift was compared for Yb.", "limits": "There is no silicon channel, gate metal or fixed charge, and the layer was put at the interface by hand. The potentials have no explicit long-range electrostatics. PET-MAD's energies favour large dipoles more than r²SCAN's do, so it probably exaggerates differences between layers. The slab's free faces can set its gap. The melt's height is fixed by an assumed volume for each oxide, which the added thickness mostly repeats.", "note": "This is one small glass. Its step scatters from glass to glass by 0.6 to 1.2 V, depending on the layer, so only the mean of many is a prediction. A state's shares are of its weight inside VASP's PAW spheres, and another division would give other shares.", "zero_of_the_shifts": "The blank only adds HfO₂ to HfO₂, which should shift nothing, yet its vacuum step lies 0.26 ± 0.05 V from that of the stack with no layer, for an unknown cause. So the zero of these shifts is unsure by about that much, and those from the blank were mostly more negative than the measured ones.", "threshold_shift_of_all_cells_V": {"mean": -0.288, "standard_error": 0.083, "cells": 128, "mean_from_the_stack_with_no_layer": -0.023}, "r2SCAN": {"vacuum_step_hafnia_less_silica_eV": -1.353, "slab_gap_eV": 3.972, "highest_filled_state_shares": {"O": 0.93, "Si": 0.01, "Hf": 0.0, "Yb": 0.04, "Lu": 0.02}, "lowest_empty_state_shares": {"O": 0.12, "Si": 0.0, "Hf": 0.86, "Yb": 0.0, "Lu": 0.01}, "threshold_shift_V": 0.619, "largest_force_left_eV_per_angstrom": 0.663, "dopants": {"Lu": {"effective_coordination_number": 5.45, "oxygen_bond_angstrom": 2.184, "share_of_its_oxygens_on_Si": 0.52, "share_of_its_oxygens_on_Hf": 0.52}, "Yb": {"effective_coordination_number": 4.87, "oxygen_bond_angstrom": 2.2, "share_of_its_oxygens_on_Si": 0.59, "share_of_its_oxygens_on_Hf": 0.41}}, "Si_O_Si_bridges": 39, "oxygens_on_one_Si": 18, "O_O_bonds": 0}, "structure_from_the_learned_potentials": {"cell_angstrom": [10.5, 10.5, 29.0], "elements": "O O Si O O O O O O O Si O O O Si Si O O Si Si O O Si Si O O Si O Si Si O Si Si Si Si Si O Si Si O Si O Si O O O O O Si O O O O O O Si O O O O O O O Si O O Si O O O O O O Hf Hf Hf O O O Hf O O O O O Hf O O O Hf Hf Hf O O O Hf O O O O O Hf O O O O O O O Hf O O O O Hf O Hf O O Hf Hf O O O Hf O O O O O Hf O Hf Hf Hf Hf O Hf O O O Hf O Hf O O O Yb Lu Yb Lu Yb Yb O O O O O O O Lu Lu O O", "tags": "10100010110100101111011010000011100011111111101011110000100000100001011122112221211122111112122221211212212122121111121221112222222111121112222111111111111111111111", "positions_angstrom": [[8.474, 8.747, 10.086], [10.096, 2.97, 6.126], [1.21, 9.62, 11.399], [10.276, 7.886, 8.249], [8.275, 9.634, 7.606], [0.673, 5.413, 7.368], [5.9, 6.174, 10.654], [6.567, 9.819, 5.461], [1.399, 6.16, 9.721], [1.066, 0.257, 12.526], [7.968, 6.648, 6.475], [4.077, 5.348, 14.269], [10.433, 0.871, 7.67], [6.603, 4.826, 8.467], [6.68, 7.808, 13.607], [10.237, 1.318, 6.116], [1.563, 6.805, 15.731], [1.402, 4.12, 16.073], [8.914, 1.624, 12.312], [1.688, 4.967, 10.794], [8.426, 7.992, 5.619], [3.555, 1.011, 10.631], [8.51, 6.071, 15.464], [3.906, 7.888, 8.025], [5.199, 7.378, 13.088], [9.047, 0.356, 5.492], [1.273, 0.52, 8.502], [5.052, 3.951, 6.645], [8.095, 9.594, 5.993], [8.754, 8.41, 8.558], [7.204, 6.439, 14.5], [4.033, 9.805, 10.738], [3.127, 2.328, 9.737], [2.573, 0.771, 5.962], [4.541, 2.48, 7.096], [5.128, 10.182, 6.126], [2.756, 9.096, 11.538], [1.298, 0.258, 14.163], [8.896, 8.971, 11.63], [8.797, 0.024, 12.014], [6.609, 4.846, 10.125], [5.355, 10.134, 11.563], [1.215, 5.552, 16.696], [2.859, 3.781, 10.443], [2.426, 5.578, 12.094], [2.347, 10.496, 7.397], [10.359, 5.652, 17.788], [4.578, 6.407, 7.876], [9.422, 3.714, 10.162], [0.273, 4.2, 10.932], [10.479, 0.037, 15.134], [9.03, 2.271, 10.803], [7.896, 7.128, 8.044], [5.435, 1.147, 6.808], [3.135, 2.264, 6.3], [9.962, 4.317, 7.088], [9.947, 2.212, 13.377], [4.354, 2.448, 8.703], [2.32, 7.533, 7.786], [6.473, 6.124, 6.118], [8.878, 5.3, 6.365], [1.109, 0.936, 5.281], [4.101, 8.806, 9.421], [0.96, 6.769, 8.262], [9.624, 3.639, 8.535], [4.681, 8.892, 7.011], [5.628, 5.337, 7.268], [1.736, 1.984, 9.02], [3.78, 10.468, 5.202], [10.497, 8.556, 11.707], [7.761, 5.743, 16.921], [1.043, 10.101, 9.821], [5.756, 5.614, 21.787], [7.01, 2.112, 23.369], [8.644, 4.13, 18.262], [5.881, 1.998, 19.75], [8.479, 5.616, 21.974], [5.756, 2.113, 21.787], [5.718, 0.364, 23.744], [3.645, 7.423, 18.386], [5.717, 7.369, 23.743], [4.467, 0.604, 20.142], [6.796, 3.432, 15.771], [9.765, 3.961, 19.918], [0.464, 3.865, 23.735], [9.595, 7.365, 22.262], [9.966, 9.181, 17.964], [9.924, 7.394, 19.93], [9.12, 2.343, 17.436], [5.386, 1.974, 15.884], [8.482, 0.342, 17.985], [7.012, 9.111, 23.369], [9.937, 0.513, 19.778], [3.231, 2.116, 21.983], [5.759, 9.11, 21.785], [9.593, 3.865, 22.261], [0.464, 0.364, 23.736], [4.615, 7.054, 20.09], [8.48, 9.114, 21.975], [4.634, 3.834, 20.131], [7.496, 1.971, 13.092], [4.343, 7.368, 22.273], [2.128, 9.079, 17.877], [8.16, 7.363, 23.792], [2.905, 3.865, 23.795], [9.326, 7.406, 15.969], [5.717, 3.867, 23.744], [1.966, 0.224, 19.96], [8.158, 3.865, 23.787], [1.755, 9.114, 23.368], [9.286, 4.755, 15.044], [0.463, 7.365, 23.736], [7.039, 0.668, 16.492], [2.135, 1.885, 18.095], [5.901, 5.497, 19.726], [6.964, 3.677, 19.104], [0.918, 1.956, 19.697], [0.506, 5.609, 21.779], [1.992, 7.392, 19.803], [1.757, 5.612, 23.367], [7.012, 5.615, 23.368], [7.448, 8.875, 17.763], [7.33, 0.747, 19.419], [4.83, 1.979, 18.032], [9.594, 0.366, 22.263], [3.228, 9.117, 21.983], [2.904, 0.365, 23.798], [3.229, 5.616, 21.981], [0.503, 2.113, 21.781], [8.16, 0.363, 23.79], [4.344, 0.366, 22.274], [4.53, 7.558, 16.204], [8.72, 7.401, 18.105], [3.482, 0.278, 18.39], [5.8, 9.309, 16.537], [4.345, 3.867, 22.272], [1.81, 3.87, 19.824], [0.895, 5.655, 19.72], [4.88, 5.612, 17.98], [0.505, 9.11, 21.781], [8.476, 2.114, 21.974], [1.757, 2.114, 23.367], [2.903, 7.365, 23.796], [0.797, 9.101, 19.598], [8.2, 4.722, 10.485], [4.366, 0.181, 16.323], [4.739, 2.253, 13.97], [8.758, 2.691, 15.037], [2.781, 3.474, 14.569], [3.36, 7.5, 14.417], [3.369, 3.708, 18.258], [5.525, 5.269, 15.908], [5.628, 1.72, 12.156], [2.117, 1.554, 14.552], [2.292, 5.706, 17.964], [7.727, 6.155, 19.314], [4.128, 3.573, 16.222], [4.724, 9.102, 18.331], [2.088, 9.286, 14.513], [5.776, 3.684, 11.066], [0.632, 8.784, 16.092], [4.594, 5.456, 12.085], [7.914, 8.092, 12.58], [6.485, 8.977, 14.689]]}, "structure_after_r2SCAN": {"cell_angstrom": [10.5, 10.5, 29.0], "elements": "O O Si O O O O O O O Si O O O Si Si O O Si Si O O Si Si O O Si O Si Si O Si Si Si Si Si O Si Si O Si O Si O O O O O Si O O O O O O Si O O O O O O O Si O O Si O O O O O O Hf Hf Hf O O O Hf O O O O O Hf O O O Hf Hf Hf O O O Hf O O O O O Hf O O O O O O O Hf O O O O Hf O Hf O O Hf Hf O O O Hf O O O O O Hf O Hf Hf Hf Hf O Hf O O O Hf O Hf O O O Yb Lu Yb Lu Yb Yb O O O O O O O Lu Lu O O", "tags": "10100010110100101111011010000011100011111111101011110000100000100001011122112221211122111112122221211212212122121111121221112222222111121112222111111111111111111111", "positions_angstrom": [[8.445, 8.786, 10.053], [10.096, 2.97, 6.126], [1.208, 9.55, 11.314], [10.276, 7.886, 8.249], [8.275, 9.634, 7.606], [0.673, 5.413, 7.368], [5.992, 6.2, 10.637], [6.567, 9.819, 5.461], [1.389, 6.135, 9.716], [1.031, 0.252, 12.352], [7.968, 6.648, 6.475], [4.085, 5.376, 14.014], [10.433, 0.871, 7.67], [6.603, 4.826, 8.467], [6.598, 7.798, 13.366], [10.237, 1.318, 6.116], [1.483, 6.832, 15.372], [1.359, 4.135, 15.716], [8.948, 1.588, 12.19], [1.681, 4.943, 10.785], [8.426, 7.992, 5.619], [3.569, 0.97, 10.595], [8.448, 6.104, 15.15], [3.906, 7.888, 8.025], [5.115, 7.419, 12.83], [9.047, 0.356, 5.492], [1.273, 0.52, 8.502], [5.052, 3.951, 6.645], [8.095, 9.594, 5.993], [8.754, 8.41, 8.558], [7.097, 6.41, 14.225], [4.046, 9.766, 10.723], [3.133, 2.309, 9.74], [2.573, 0.771, 5.962], [4.541, 2.48, 7.096], [5.128, 10.182, 6.126], [2.757, 9.041, 11.496], [1.337, 0.316, 13.981], [8.919, 8.942, 11.579], [8.859, -0.016, 11.986], [6.681, 4.869, 10.102], [5.367, 10.1, 11.542], [1.153, 5.571, 16.333], [2.895, 3.766, 10.472], [2.401, 5.569, 12.082], [2.347, 10.496, 7.397], [10.313, 5.673, 17.427], [4.578, 6.407, 7.876], [9.438, 3.684, 10.141], [0.3, 4.125, 10.914], [10.53, 0.159, 14.983], [8.994, 2.216, 10.678], [7.896, 7.128, 8.044], [5.435, 1.147, 6.808], [3.135, 2.264, 6.3], [9.962, 4.317, 7.088], [9.985, 2.265, 13.191], [4.354, 2.448, 8.703], [2.32, 7.533, 7.786], [6.473, 6.124, 6.118], [8.878, 5.3, 6.365], [1.109, 0.936, 5.281], [4.12, 8.77, 9.418], [0.96, 6.769, 8.262], [9.624, 3.639, 8.535], [4.681, 8.892, 7.011], [5.628, 5.337, 7.268], [1.73, 1.98, 9.044], [3.78, 10.468, 5.202], [10.508, 8.471, 11.632], [7.704, 5.788, 16.609], [1.046, 10.04, 9.759], [5.745, 5.622, 21.389], [7.0, 2.12, 22.97], [8.574, 4.159, 17.93], [5.823, 2.016, 19.37], [8.468, 5.624, 21.576], [5.745, 2.121, 21.388], [5.708, 0.371, 23.345], [3.607, 7.445, 18.017], [5.706, 7.377, 23.345], [4.415, 0.63, 19.758], [6.771, 3.437, 15.535], [9.713, 3.97, 19.562], [0.453, 3.873, 23.337], [9.584, 7.372, 21.863], [9.915, 9.18, 17.641], [9.891, 7.392, 19.57], [9.09, 2.358, 17.146], [5.32, 2.006, 15.576], [8.431, 0.334, 17.655], [7.002, 9.119, 22.97], [9.884, 0.516, 19.436], [3.22, 2.123, 21.585], [5.748, 9.117, 21.387], [9.582, 3.872, 21.862], [0.454, 0.372, 23.338], [4.587, 7.074, 19.715], [8.47, 9.121, 21.577], [4.572, 3.842, 19.751], [7.526, 1.937, 12.963], [4.332, 7.375, 21.875], [2.071, 9.086, 17.514], [8.149, 7.37, 23.393], [2.894, 3.872, 23.397], [9.262, 7.444, 15.633], [5.706, 3.875, 23.346], [1.899, 0.26, 19.551], [8.147, 3.872, 23.389], [1.744, 9.121, 22.97], [9.229, 4.775, 14.779], [0.452, 7.372, 23.338], [6.989, 0.693, 16.186], [2.089, 1.926, 17.73], [5.842, 5.497, 19.357], [6.906, 3.689, 18.754], [0.844, 1.999, 19.292], [0.496, 5.616, 21.381], [1.953, 7.403, 19.425], [1.746, 5.62, 22.969], [7.001, 5.622, 22.97], [7.394, 8.889, 17.442], [7.262, 0.773, 19.042], [4.762, 2.004, 17.664], [9.583, 0.373, 21.864], [3.217, 9.125, 21.584], [2.893, 0.373, 23.4], [3.218, 5.624, 21.583], [0.492, 2.12, 21.383], [8.149, 0.371, 23.392], [4.334, 0.373, 21.876], [4.437, 7.608, 15.902], [8.652, 7.419, 17.79], [3.411, 0.313, 18.005], [5.746, 9.347, 16.238], [4.334, 3.875, 21.873], [1.741, 3.89, 19.418], [0.866, 5.683, 19.343], [4.813, 5.619, 17.641], [0.494, 9.118, 21.382], [8.466, 2.122, 21.576], [1.746, 2.122, 22.969], [2.892, 7.372, 23.398], [0.775, 9.115, 19.238], [8.26, 4.736, 10.482], [4.333, 0.217, 15.963], [4.712, 2.374, 13.642], [8.756, 2.704, 14.816], [2.739, 3.549, 14.239], [3.268, 7.51, 14.087], [3.306, 3.718, 17.892], [5.49, 5.286, 15.628], [5.687, 1.686, 11.994], [2.208, 1.608, 14.249], [2.246, 5.725, 17.586], [7.671, 6.15, 18.966], [4.082, 3.586, 15.879], [4.648, 9.144, 17.996], [2.053, 9.313, 14.296], [5.824, 3.7, 10.977], [0.569, 8.794, 15.8], [4.597, 5.423, 11.934], [7.93, 8.039, 12.465], [6.448, 8.981, 14.436]]}, "run_times": ["melt and quench of 2 cells with the learned potential PET-MAD, 64 runs (164 atoms): 2,031 to 5,452 s each on 4 vCPUs (AMD EPYC, Intel Xeon).", "r²SCAN relaxation in VASP, 128 runs (164 atoms): 2,058 to 8,592 s each on 16 vCPUs (AMD EPYC, Intel Xeon).", "HSE06 single point in VASP, 4 runs (164 atoms): 1,301 to 2,022 s each on 16 vCPUs (AMD EPYC, Intel Xeon)."]}